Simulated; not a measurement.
{"formula": "HfGeSe", "space_group": "P4/nmm", "property": "band gap", "method": {"name": "HSE06, without phonons or spin–orbit coupling, but for the values that name the coupling", "program": "dft", "known_error": "In our tests HSE06 closed several narrow gaps, of up to 0.3 eV, and an optical one of 0.75 eV. A zero can also be false where the real crystal has a lower symmetry."}, "notes": ["The calculation keeps the crystal's symmetry, so it could miss a gap that needs orbitals or charges to order, or atoms to pair."], "structure": {"origin_choice": 2, "cell": {"a": 3.701, "c": 8.251}, "sites": [["Hf", "2c", 0.25, 0.25, 0.2599], ["Ge", "2a", 0.75, 0.25, 0], ["Se", "2c", 0.25, 0.25, 0.6216]], "relaxed_in": "r²SCAN", "starting_structure": "a measured one from the Crystallography Open Database"}, "values": {"band_gap_eV": 0.0, "band_gap_with_spin_orbit_eV": 0.0}, "ground_state": {"method": "r²SCAN", "program": "dft", "energy_above_hull_meV_per_atom": 0, "band_gap_eV": 0.0, "band_gap_with_spin_orbit_eV": 0.0, "magnetic_order": "none"}, "notes_on_the_results": {"notes": ["The valence and conduction bands overlap, by at least 0.44 eV.", "When HSE06 is made self-consistent with spin–orbit coupling, any gap is still under 0.05 eV."]}, "run_times": {"this_property": ["HSE06 single point with band energies (6 atoms, 128 k-points, bands at 9 k-points): 2.5 min on 16 vCPUs (AMD EPYC).", "HSE06+SOC single point with band energies (6 atoms, 128 k-points, bands at 3 k-points): 4.0 min on 16 vCPUs (AMD EPYC).", "Together these used 1.7 vCPU-hours."]}}